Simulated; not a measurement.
{"formula": "La3Au8Ga3", "space_group": "C2/m", "property": "electric field gradients and quadrupole couplings", "method": {"name": "r²SCAN", "program": "dft", "known_error": "These runs use's own PAW data, which differ from the ground state's."}, "notes": ["The gradients are for atoms at rest. Vzz is the tensor's principal value of largest size. A coupling is the size of eQVzz/h, for the isotope's tabulated quadrupole moment Q (Stone, IAEA, INDC(NDS)-0833, 2021). A site's number counts its element's sites in the structure's order.", "Spin–orbit coupling is left out, which can move the gradients at and beside Au. In our tests it moved some heavy elements' by next to nothing, and Bi's in Bi₂Se₃ by over half."], "caution": "Some of these results are doubtful; see the notes after them.", "structure": {"cell": {"a": 16.555, "b": 4.644, "c": 9.136, "beta": 122.53}, "sites": [["La", "2a", 0, 0, 0], ["La", "4i", 0.2955, 0, 0.2774], ["Au", "4i", 0.1254, 0, 0.8372], ["Au", "4i", 0.1409, 0, 0.4263], ["Au", "4i", 0.3521, 0, 0.9698], ["Au", "4i", 0.4916, 0, 0.6692], ["Ga", "2c", 0, 0, 0.5], ["Ga", "4i", 0.3318, 0, 0.6738]], "relaxed_in": "r²SCAN", "starting_structure": "a calculated one from the Alexandria database"}, "values": {"sites": {"La1": {"Vzz_1e21_V_per_m2": -5.78, "asymmetry": 0.39, "isotope": "139La", "quadrupole_coupling_size_MHz": 28.8, "highest_NQR_line_MHz": 6.07}, "La2": {"Vzz_1e21_V_per_m2": 1.74, "asymmetry": 0.0, "isotope": "139La", "quadrupole_coupling_size_MHz": 8.66, "highest_NQR_line_MHz": 1.86}, "Au1": {"Vzz_1e21_V_per_m2": 28.0, "asymmetry": 0.19, "Vzz_axis": "at 89° to its shortest bond (to Ga)", "isotope": "197Au", "quadrupole_coupling_size_MHz": 371, "highest_NQR_line_MHz": 186}, "Au2": {"Vzz_1e21_V_per_m2": -12.7, "asymmetry": 0.78, "Vzz_axis": "along b", "isotope": "197Au", "quadrupole_coupling_size_MHz": 168, "highest_NQR_line_MHz": 92.0}, "Au3": {"Vzz_1e21_V_per_m2": 26.7, "asymmetry": 0.86, "Vzz_axis": "at 77° to its shortest bond (to Ga)", "isotope": "197Au", "quadrupole_coupling_size_MHz": 353, "highest_NQR_line_MHz": 197}, "Au4": {"Vzz_1e21_V_per_m2": 10.4, "asymmetry": 0.69, "Vzz_axis": "along c", "isotope": "197Au", "quadrupole_coupling_size_MHz": 137, "highest_NQR_line_MHz": 73.8}, "Ga1": {"Vzz_1e21_V_per_m2": -4.53, "asymmetry": 0.05, "isotope": "69Ga", "quadrupole_coupling_size_MHz": 18.7, "highest_NQR_line_MHz": 9.37}, "Ga2": {"Vzz_1e21_V_per_m2": 5.09, "asymmetry": 0.91, "isotope": "69Ga", "quadrupole_coupling_size_MHz": 21.0, "highest_NQR_line_MHz": 11.9}}}, "ground_state": {"method": "r²SCAN", "program": "dft", "energy_above_hull_meV_per_atom": 23, "magnetic_order": "none"}, "notes_on_the_results": {"notes": ["By Löwdin's projections in the DFT code, Au1's d orbitals hold 9.63 electrons, and dxy + dx²−y² − (dxz + dyz)/2 − dz² is −0.01, with z along the axis of Vzz; Au2's d orbitals hold 9.58 electrons, and dxy + dx²−y² − (dxz + dyz)/2 − dz² is +0.02, with z along the axis of Vzz; Au3's d orbitals hold 9.62 electrons, and dxy + dx²−y² − (dxz + dyz)/2 − dz² is −0.03, with z along the axis of Vzz. These counts move charge from anions to cations, so they compare only between sites with like neighbours, and to about 0.03 electron. A positive imbalance makes Vzz more positive, but uneven p orbitals, which aren't counted, often outweigh it.", "The gradient at Au1, Au2, Au3 and Au4 is less sure than the known error says. Those of linear gold(I) were 11 to 38% too small, and those of square-planar gold(III) up to 1.9 mm/s off, most of all where the measured one is near zero.", "At La1, La2, Ga1 and Ga2, a coarser mesh of k-points may change the gradient by up to a quarter, or by 0.04 × 10²¹ V/m² where it is small.", "Where the asymmetry is near 1, Vzz's sign and axis say little."]}, "run_times": {"this_property": ["r²SCAN single point with electric field gradients (14 atoms, 675 k-points): 1.9 min on 16 vCPUs (Intel Xeon).", "r²SCAN single point with electric field gradients on a coarser k-mesh as a check (14 atoms, 324 k-points): 93 s on 4 vCPUs (Intel Xeon).", "r²SCAN single point (14 atoms, 324 k-points): 28 s on 16 vCPUs (AMD EPYC).", "Together these used 45 vCPU-minutes."]}}